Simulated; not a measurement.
{"formula": "PbTaSe2", "space_group": "P-6m2", "property": "relaxed structure and ground state", "method": {"name": "LDA", "program": "dft", "in_general": "The crystal is relaxed with density functional theory in a plane-wave PAW code, using LDA, the local density approximation, with spin. DFT starts from a learned potential's guess (PET-MAD or PET-OMat) where that lies near the starting structure, and from the starting structure too where the guess goes far. A few collinear magnetic orders are tried wherever a moment survives, and the relaxation keeps the starting symmetry unless such an order lowers it. All this is at 0 K, for perfectly ordered crystals, without zero-point energy, spin–orbit coupling, a Hubbard U or long-range dispersion forces.", "caveats": ["Its PAW files were made for PBE, and in tests two programs' LDA formation energies typically differed by 0.01 eV per atom, and by 0.02 in oxides."]}, "structure": {"cell": {"a": 3.395, "c": 9.259}, "sites": [["Pb", "1a", 0, 0, 0], ["Ta", "1d", "1/3", "2/3", 0.5], ["Se", "2g", 0, 0, 0.3223]], "relaxed_in": "LDA", "starting_structure": "a measured one from the Crystallography Open Database", "before_relaxation": {"space_group": "P-6m2", "cell": {"a": 3.44, "c": 9.35}, "sites": [["Pb", "1a", 0, 0, 0], ["Ta", "1d", "1/3", "2/3", 0.5], ["Se", "2g", 0, 0, 0.31]]}}, "values": {"volume_Å3_per_atom": 23.11, "density_g_per_cm3": 9.81, "formation_energy_eV_per_atom": -0.697, "band_gap_eV": 0.0, "magnetic_order": "none"}, "measured": ["Measured at an unlisted temperature: a = 3.440 Å and c = 9.350 Å (Physica B and C (Netherland) 99, 121, 1980; COD 1537921). The relaxed volume is 3.5% smaller. In the measured cell, the relaxed fractional coordinates put every atom within 0.12 Å of its measured place. One Pb atom's 2 nearest Se in the measured crystal lie at a mean of 2.90 Å, and in the relaxed one the same atoms lie at a mean of 2.98 Å. Either the calculation or the measurement may be at fault, since published coordinates are often much less sure than the cell."], "notes_on_the_results": {"notes": ["Relaxed PbTaSe₂: space group P-6m2, 4 atoms in the primitive cell, 23.11 Å³ per atom, 9.81 g/cm³", "Neighbours: Pb has 2 Se at 2.98 Å (180° apart) and 6 Pb at 3.40 Å. Ta has 6 Se at 2.56 Å and 6 Ta at 3.40 Å [TaSe₆ trigonal prism]. Se has 3 Ta at 2.56 Å and 1 Pb at 2.98 Å.", "Formation energy: −0.697 eV per atom, from fcc Pb (space group Fm-3m), bcc Ta (space group Im-3m) and trigonal Se (space group P3_121).", "Magnetism: no moments. No lower state came from starting with parallel spins.", "Band gap (LDA): none, so it is a metal. The density of states at the Fermi level, averaged over about 0.1 eV, is 0.44 per eV per atom."]}, "run_times": {"this_calculation": ["LDA single point, 4 runs (4 atoms): from 5 s (147 k-points, spin-polarised) to 7 s (484 k-points, spin-polarised, light settings) on 4 vCPUs (AMD EPYC), summing to 23 s.", "LDA relaxation, 2 runs (4 atoms, 6 steps): 9 s (484 k-points) and 25 s (2,800 k-points) on 4 vCPUs (AMD EPYC).", "LDA single point with band energies (4 atoms, 720 k-points, bands at 184 k-points): 10 s on 4 vCPUs (AMD EPYC).", "Together these used 4.5 vCPU-minutes."]}}